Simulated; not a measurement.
{"formula": "AlAsO4", "space_group": "P3_121", "property": "effective masses", "method": {"name": "r²SCAN without spin–orbit coupling or phonons, as the bare bands' conductivity masses, averaged over each edge's carriers at 300 K", "program": "The DFT code and BoltzTraP2 26.3.1"}, "notes": ["A carrier's mass is the harmonic mean over directions.", "The distance to the next band is the least at one k-point, among the states within 0.1 eV of the edge.", "The remaining notes are on the crystal's structure and ground state.", "The gap in r²SCAN is typically 20 to 30% too narrow, by our tests."], "caution": "Some of these results are doubtful; see the notes after them.", "values": {"electron_mass_mₑ": 0.51, "electron_masses_by_direction_mₑ": {"in the ab plane": 0.52, "along c": 0.49}, "electron_density_of_states_mass_mₑ": 0.5, "effective_density_of_conduction_states_at_300_K_per_cm3": 8.9e+18, "conduction_bottom_at": "Γ", "distance_to_the_next_conduction_band_eV": 1.13, "hole_mass_mₑ": 9.3, "hole_masses_by_direction_mₑ": {"in the ab plane": 18, "along c": 4.7}, "hole_density_of_states_mass_mₑ": 16, "effective_density_of_valence_states_at_300_K_per_cm3": 1.5e+21, "valence_top_at": "K", "distance_to_the_next_valence_band_eV": 0.0}, "structure": {"cell": {"a": 5.035, "c": 11.265}, "sites": [["Al", "3a", 0.4576, 0, "1/3"], ["As", "3b", 0.4557, 0, "5/6"], ["O", "6c", 0.1087, 0.7019, 0.2809], ["O", "6c", 0.1178, 0.7138, 0.7866]], "relaxed_in": "r²SCAN", "starting_structure": "a measured one from the Crystallography Open Database"}, "ground_state": {"method": "r²SCAN", "program": "dft", "energy_above_hull_meV_per_atom": 0, "magnetic_order": "none"}, "notes_on_the_results": {"on_the_method": {"known_error": "We have no test on bands as narrow as its holes', whose masses depend strongly on the functional, and whose real carriers often hop as small polarons, while in our tests the electrons' masses of 12 semiconductors were 8% off HSE06's."}}, "run_times": {"this_property": ["r²SCAN single point with band energies, 2 runs (18 atoms, 50 k-points): 6 s (bands at 3 k-points) and 18 s (bands at 31 k-points) on 4 vCPUs (AMD EPYC).", "r²SCAN single point with band energies, 4 runs (18 atoms, 50 k-points): from 15 s (bands at 210 k-points) to 29 s (bands at 320 k-points) on 16 vCPUs (AMD EPYC), summing to 86 s.", "BoltzTraP2, band interpolation and Boltzmann transport (18 atoms, 7 bands, 342 irreducible k-points): 13 s on 4 vCPUs (AMD EPYC).", "Together these used 25 vCPU-minutes."]}}